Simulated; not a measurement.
{"formula": "Y3Ag2Al3", "space_group": "Cmcm", "property": "surface energy and work function", "of": {"face": "(0 1 0)", "termination": "2 Y, with 2 Al at 0.26 Å beneath it as cut"}, "method": {"name": "r²SCAN on a slab", "program": "dft", "known_error": "In our r²SCAN tests, work functions were 0.2 eV too low on average and up to 0.7 (37 faces of 16 crystals), and five elements' mean surface energies within 21% of measurement; compounds' are untested."}, "notes": ["The surface stress is rough: in our test on one face of a metal, it went from 0.8 to 1.9 N/m with the mesh and the thickness.", "The cut breaks 15.0 Y–Al (3.14 to 3.30 Å), 15.0 Y–Y (3.78 to 3.91 Å), 6.0 Y–Ag (3.15 Å) and 3.0 Al–Al (2.67 Å) bonds per nm², for the two new faces together.", "The slab is bare and stoichiometric. A learned potential (PET-OMat) chose its cut and starting positions, from which r²SCAN relaxed it. A reconstruction may have been missed, and no other thickness was tried."], "values": {"surface_energy_J_per_m2": 1.05, "work_function_eV": 3.22, "tensile_surface_stress_averaged_over_directions_N_per_m": 0.4, "outer_atoms_move_out_from_slab_middle_A": {"Y": -0.14}}, "structure": {"cell": {"a": 4.498, "b": 10.734, "c": 14.863}, "sites": [["Y", "4c", 0, 0.1375, 0.25], ["Y", "8f", 0, 0.4115, 0.11], ["Ag", "8f", 0, 0.2953, 0.5993], ["Al", "4c", 0, 0.8454, 0.25], ["Al", "8f", 0, 0.1127, 0.038]], "relaxed_in": "r²SCAN", "starting_structure": "a calculated one from the Alexandria database", "slab": {"atoms": 32, "thickness_A": 10.7, "surface_cell": {"a": 4.5, "b": 14.86, "gamma": 90.0}}}, "ground_state": {"method": "r²SCAN", "program": "dft", "energy_above_hull_meV_per_atom": 25, "magnetic_order": "none"}, "run_times": {"this_property": ["The learned potential PET-OMat, first guess at the structure, which DFT may not use (16 atoms): 15 s on 4 vCPUs (AMD EPYC).", "The learned potential PET-OMat, screening and relaxations of candidate slabs, 3 runs (at most 112 atoms): from 43 s (1 face) to 5.6 min (14 faces) on 16 vCPUs (AMD EPYC), summing to 7.2 min.", "r²SCAN relaxation in a fixed cell, 3 runs (cell with vacuum, 5 steps): from 19 s (16 atoms, 81 k-points) to 43 s (80 atoms, 12 k-points) on 16 vCPUs (AMD EPYC), summing to 87 s.", "r²SCAN single point, 6 runs: from 22 s (32 atoms, 52 k-points, cell with vacuum) to 3.0 min (80 atoms, 24 k-points, cell with vacuum) on 16 vCPUs, summing to 7.7 min.", "Together these used 4.4 vCPU-hours.", "These runs were for 3 cuts of its faces together."]}}